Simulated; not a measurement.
{"material": "Fm-3m CoSi₂(111) on P4/mmm TiAl(101)", "family": "joints between two conductors", "design": {"substrate": "TiAl", "film": "CoSi2", "fit": 1}, "method": "One abrupt interface between two stoichiometric slabs in vacuum, at 0 K, with the film strained to the substrate. Each crystal was relaxed beforehand in r²SCAN+rVV10 in VASP. The learned potential PET-MAD ranked its faces and endings, and with D3 chose the arrangement, and but for a ferromagnet set the film's thinning and inner displacements and each slab's far face, which DFT holds as they are. r²SCAN+rVV10 in our DFT code (PAW, 480 eV, dipole correction) relaxed up to 6 Å on each side of the interface, and the same atoms of each slab alone, for up to three pairs of endings. The values are those of the pair with the highest work of separation less what its two cuts cost in the potential.", "check_against_measurements": {"summary": "The works were compared with published values for 30 pairs. The 6 pairs of solid elements, whose values rest on estimated surface energies, were 0.27 J/m² off (root mean square), but the 24 of a metal on a carbide, nitride or boride, mostly measured as liquid drops and then raised by 28% (the median by which the solid metals' calculated surface energies exceed their liquids' measured surface tensions), were 1.3 J/m² too high on average, and their differences hardly beat predicting none (1.15 against 1.26 J/m²). The work functions of 41 faces, nearly all of elements, were 0.31 eV off, and 0.11 eV too low on average. Works between other compounds, and the distance, are unchecked. About a fifth of the library was added after this comparison: most of its magnets, ordered alloys and semimetals, every crystal of over 24 atoms, and those with Pr, Nd or a noble gas.", "properties": {"work of separation": {"bar": "missed, with an error in a change of 1.18 J/m², against a bar of 0.45 and 1.44 for predicting no change", "least_change_taken_as_resolved": "1.45 J/m²"}, "contact potential": {"bar": "missed, with an error in a change of 0.41 eV, against a bar of 0.30 and 0.82 for predicting no change", "least_change_taken_as_resolved": "0.45 eV"}}}, "warnings": ["Nothing tests whether the two crystals would react, or whether this interface could be grown. Other faces, endings or oxygen contents can give very different values."], "substrate": {"formula": "TiAl", "space_group": "P4/mmm", "lattice_lengths_A": [2.806, 2.806, 4.061], "face": "(101)", "cells_in_the_ending": 1, "outer_planes_before_relaxing": "TiAl, TiAl at 2.3 Å", "bare_work_function_eV": 4.41}, "film": {"formula": "CoSi2", "space_group": "Fm-3m", "lattice_lengths_A": [5.308, 5.308, 5.308], "face": "(111)", "cells_in_the_ending": 1, "outer_planes_before_relaxing": "Si, Co at 0.8 Å, Si at 1.5 Å", "bare_work_function_eV": 5.25}, "fit": "8 cells of CoSi₂(111) on 7 of TiAl(101), with [10-1] along [12-1], in 97.0 Å² and 166 atoms; the film is strained by +0.4% and −1.1% in the plane and +0.4% along its normal", "values": {"work_of_separation_J_per_m2": 3.32, "shortest_distance_across_A": 2.39, "contact_potential_eV": 0.84}, "standard_errors": {}, "definitions": {"work_of_separation_J_per_m2": "The energy to part the interface into two relaxed slabs, with the film still strained.", "shortest_distance_across_A": "The shortest distance between an atom of the substrate and one of the film.", "contact_potential_eV": "The film's work function less the substrate's, on the bare faces that join."}, "search": ["the learned potential PET-MAD, with D3's dispersion, relaxed 32 placings, and has a work of separation of 3.44 J/m² for this one", "TiAl ends, before relaxing and in one cell of its face, in TiAl, TiAl at 2.3 Å", "CoSi₂ ends, before relaxing and in one cell of its face, in Si, Co at 0.8 Å, Si at 1.5 Å"], "other_endings": [], "bonding": "shortest distance across 2.39 Å (Si–Al, the film's atom first); contacts within 1.17 times their covalent radii and 0.7 Å of both atoms' shortest: Si–Al 7.2 per nm² at 2.39–2.69 Å, Si–Ti 14.4 per nm² at 2.40–3.14 Å, Co–Al 5.2 per nm² at 2.62–2.77 Å, Co–Ti 8.3 per nm² at 2.80–3.10 Å", "structure": {"cell_A": [[-5.612, 4.936, 0.0], [-8.419, -9.873, 0.0], [0.0, 0.0, 35.84]], "symbols": "Ti Al Ti Al Ti Al Ti Al Ti Al Ti Al Ti Al Ti Al Ti Al Ti Al Ti Al Ti Al Ti Al Ti Al Ti Al Ti Al Ti Al Ti Al Ti Al Ti Al Ti Al Ti Al Ti Al Ti Al Ti Al Ti Al Ti Al Ti Al Ti Al Ti Al Ti Al Ti Al Ti Al Ti Al Ti Al Si Co Si Si Co Si Si Co Si Si Co Si Si Co Si Si Co Si Si Co Si Si Co Si Si Co Si Si Co Si Si Co Si Si Co Si Si Co Si Si Co Si Si Co Si Si Co Si Si Co Si Si Co Si Si Co Si Si Co Si Si Co Si Si Co Si Si Co Si Si Co Si Si Co Si Si Co Si Si Co Si Si Co Si Si Co Si Si Co Si Si Co Si Si Co Si", "substrate_atoms": 70, "positions_from_the_learned_potential_A": [[-5.61, -6.37, 7.18], [-9.82, -3.88, 7.05], [-11.23, -4.78, 9.46], [-9.82, -2.31, 9.43], [-11.22, -3.19, 11.74], [-9.82, -0.72, 11.74], [-11.18, -1.63, 14.02], [-9.82, -4.11, 14.04], [-11.39, -4.86, 16.31], [-9.72, -2.57, 16.24], [-8.42, -1.43, 7.18], [-7.02, -3.88, 7.05], [-8.42, -4.78, 9.46], [-7.01, -2.31, 9.43], [-8.42, -3.19, 11.74], [-7.02, -0.72, 11.74], [-8.36, -1.62, 14.05], [-6.99, -4.11, 14.1], [-8.43, -4.98, 16.43], [-6.91, -2.48, 16.36], [-2.81, -1.43, 7.18], [-7.02, 1.05, 7.05], [-8.42, 0.16, 9.46], [-7.01, 2.63, 9.43], [-2.81, -3.19, 11.74], [-1.4, -0.72, 11.74], [-2.82, -1.61, 13.99], [-7.04, 0.88, 14.01], [-8.33, -0.01, 16.38], [-7.05, 2.48, 16.44], [-5.61, -1.43, 7.18], [-4.21, -3.88, 7.05], [-5.61, -4.78, 9.46], [-4.21, -2.31, 9.43], [-5.61, -3.19, 11.74], [-4.21, -0.72, 11.74], [-5.61, -1.63, 13.96], [-4.19, -4.12, 14.04], [-5.5, -4.98, 16.43], [-4.25, -2.52, 16.18], [-5.61, 3.51, 7.18], [-4.21, 1.05, 7.05], [-5.61, 0.16, 9.46], [-4.21, 2.63, 9.43], [-5.61, 1.75, 11.74], [-12.63, -5.66, 11.74], [-5.65, 3.36, 14.13], [-4.22, 0.89, 13.96], [-5.56, -0.04, 16.1], [-4.23, 2.37, 16.33], [-11.23, -6.37, 7.18], [-1.4, 1.05, 7.05], [-2.81, 0.16, 9.46], [-9.82, -7.25, 9.43], [-2.81, 1.75, 11.74], [-9.82, -5.66, 11.74], [-11.24, -6.56, 14.08], [-1.38, 0.88, 14.06], [-2.85, -0.06, 16.16], [-9.9, -7.35, 16.44], [-8.42, -6.37, 7.18], [-12.63, -3.88, 7.05], [-8.42, -9.72, 9.46], [-7.01, -7.25, 9.43], [-8.42, -8.13, 11.74], [-7.02, -5.66, 11.74], [-8.44, -6.52, 14.05], [-12.67, -4.08, 14.04], [-0.16, 0.11, 16.71], [-6.94, -7.31, 16.16], [-3.31, 2.85, 28.79], [-4.71, 1.2, 28.16], [-5.4, 3.25, 27.38], [-4.71, 1.21, 25.86], [-5.4, 3.26, 25.08], [-3.28, 2.84, 24.31], [-5.36, 3.25, 22.8], [-3.27, 2.78, 22.0], [-4.65, 1.15, 21.19], [-3.21, 2.74, 19.77], [-4.62, 1.08, 18.7], [-5.29, 3.18, 18.42], [-8.22, -5.79, 28.79], [-9.62, -7.44, 28.16], [-10.31, -5.39, 27.38], [-9.62, -7.43, 25.86], [-10.31, -5.38, 25.08], [-8.2, -5.8, 24.31], [-10.33, -5.38, 22.8], [-8.22, -5.77, 22.01], [-9.56, -7.47, 21.3], [-8.24, -5.72, 19.79], [-9.44, -7.5, 19.0], [-10.24, -5.51, 18.39], [-0.51, 0.38, 28.79], [-1.9, -1.27, 28.16], [-2.59, 0.78, 27.38], [-1.9, -1.26, 25.86], [-2.6, 0.79, 25.08], [-0.48, 0.37, 24.31], [-2.59, 0.74, 22.79], [-0.47, 0.35, 22.02], [-1.86, -1.29, 21.21], [-0.41, 0.3, 19.8], [-1.8, -1.29, 18.81], [-2.43, 0.83, 18.36], [-11.03, -3.32, 28.79], [-12.42, -4.97, 28.16], [-7.51, -7.86, 27.38], [-12.42, -4.96, 25.86], [-7.51, -7.85, 25.08], [-11.0, -3.33, 24.31], [-7.51, -7.84, 22.8], [-11.02, -3.3, 22.02], [-12.37, -5.01, 21.31], [-11.04, -3.28, 19.78], [-12.32, -5.1, 19.04], [-7.38, -8.05, 18.39], [-7.52, -2.08, 28.79], [-8.92, -3.74, 28.16], [-9.61, -1.69, 27.38], [-8.92, -3.73, 25.86], [-9.61, -1.68, 25.08], [-7.49, -2.1, 24.31], [-9.62, -1.66, 22.8], [-7.49, -2.12, 22.0], [-8.92, -3.72, 21.25], [-7.54, -2.09, 19.75], [-9.03, -3.65, 18.85], [-9.65, -1.48, 18.38], [-4.01, -0.85, 28.79], [-5.41, -2.5, 28.16], [-6.1, -0.45, 27.38], [-5.41, -2.5, 25.86], [-6.1, -0.45, 25.08], [-3.99, -0.86, 24.31], [-6.07, -0.45, 22.79], [-3.98, -0.9, 21.93], [-5.4, -2.49, 21.2], [-3.96, -0.93, 19.65], [-5.4, -2.49, 18.66], [-6.35, -0.43, 18.33], [-4.71, -4.55, 28.79], [-6.11, -6.21, 28.16], [-6.8, -4.15, 27.38], [-6.11, -6.2, 25.86], [-6.81, -4.15, 25.08], [-4.69, -4.57, 24.31], [-6.82, -4.15, 22.81], [-4.74, -4.54, 21.99], [-6.12, -6.2, 21.24], [-4.82, -4.49, 19.74], [-6.24, -6.16, 18.86], [-6.92, -4.09, 18.36], [-6.82, 1.62, 28.79], [-8.22, -0.04, 28.16], [-3.3, -2.92, 27.38], [-8.22, -0.03, 25.86], [-3.3, -2.92, 25.08], [-6.79, 1.6, 24.31], [-3.28, -2.91, 22.79], [-6.73, 1.62, 22.01], [-8.19, -0.03, 21.45], [-6.74, 1.6, 19.76], [-8.27, -0.0, 19.26], [-3.19, -3.02, 18.33]], "relaxed_positions_A": [[-5.61, -6.37, 7.18], [-9.82, -3.88, 7.05], [-11.23, -4.78, 9.46], [-9.82, -2.31, 9.43], [-11.22, -3.19, 11.74], [-9.82, -0.72, 11.74], [-11.2, -1.65, 14.04], [-9.82, -4.1, 14.05], [-11.39, -4.83, 16.33], [-9.75, -2.54, 16.26], [-8.42, -1.43, 7.18], [-7.02, -3.88, 7.05], [-8.42, -4.78, 9.46], [-7.01, -2.31, 9.43], [-8.42, -3.19, 11.74], [-7.02, -0.72, 11.74], [-8.36, -1.65, 14.08], [-6.99, -4.11, 14.09], [-8.44, -4.93, 16.42], [-6.9, -2.47, 16.37], [-2.81, -1.43, 7.18], [-7.02, 1.05, 7.05], [-8.42, 0.16, 9.46], [-7.01, 2.63, 9.43], [-2.81, -3.19, 11.74], [-1.4, -0.72, 11.74], [-2.81, -1.62, 14.01], [-7.03, 0.88, 14.03], [-8.33, -0.0, 16.42], [-7.04, 2.49, 16.45], [-5.61, -1.43, 7.18], [-4.21, -3.88, 7.05], [-5.61, -4.78, 9.46], [-4.21, -2.31, 9.43], [-5.61, -3.19, 11.74], [-4.21, -0.72, 11.74], [-5.6, -1.64, 13.97], [-4.19, -4.12, 14.06], [-5.49, -4.98, 16.43], [-4.24, -2.51, 16.2], [-5.61, 3.51, 7.18], [-4.21, 1.05, 7.05], [-5.61, 0.16, 9.46], [-4.21, 2.63, 9.43], [-5.61, 1.75, 11.74], [-12.63, -5.66, 11.74], [-5.64, 3.35, 14.15], [-4.21, 0.88, 13.98], [-5.56, -0.05, 16.12], [-4.23, 2.37, 16.35], [-11.23, -6.37, 7.18], [-1.4, 1.05, 7.05], [-2.81, 0.16, 9.46], [-9.82, -7.25, 9.43], [-2.81, 1.75, 11.74], [-9.82, -5.66, 11.74], [-11.24, -6.58, 14.1], [-1.38, 0.88, 14.06], [-2.83, -0.05, 16.18], [-9.88, -7.32, 16.45], [-8.42, -6.37, 7.18], [-12.63, -3.88, 7.05], [-8.42, -9.72, 9.46], [-7.01, -7.25, 9.43], [-8.42, -8.13, 11.74], [-7.02, -5.66, 11.74], [-8.44, -6.53, 14.06], [-12.67, -4.07, 14.05], [-0.15, 0.11, 16.72], [-6.99, -7.28, 16.19], [-3.34, 2.83, 28.83], [-4.74, 1.17, 28.21], [-5.43, 3.23, 27.43], [-4.74, 1.18, 25.91], [-5.43, 3.23, 25.13], [-3.31, 2.81, 24.35], [-5.37, 3.24, 22.84], [-3.27, 2.79, 22.04], [-4.66, 1.15, 21.23], [-3.21, 2.75, 19.8], [-4.62, 1.1, 18.72], [-5.29, 3.19, 18.44], [-8.25, -5.81, 28.83], [-9.65, -7.46, 28.21], [-10.34, -5.41, 27.43], [-9.65, -7.46, 25.91], [-10.34, -5.41, 25.13], [-8.22, -5.82, 24.35], [-10.33, -5.38, 22.83], [-8.22, -5.77, 22.05], [-9.56, -7.47, 21.34], [-8.24, -5.72, 19.82], [-9.44, -7.5, 19.03], [-10.22, -5.51, 18.4], [-0.53, 0.36, 28.83], [-1.93, -1.29, 28.21], [-2.62, 0.76, 27.43], [-1.93, -1.29, 25.91], [-2.62, 0.76, 25.13], [-0.51, 0.35, 24.35], [-2.6, 0.74, 22.83], [-0.47, 0.34, 22.07], [-1.86, -1.29, 21.25], [-0.41, 0.32, 19.84], [-1.79, -1.28, 18.83], [-2.42, 0.83, 18.39], [-11.06, -3.34, 28.83], [-12.45, -5.0, 28.21], [-7.53, -7.88, 27.43], [-12.45, -4.99, 25.91], [-7.53, -7.88, 25.13], [-11.03, -3.36, 24.35], [-7.51, -7.84, 22.83], [-11.02, -3.31, 22.05], [-12.37, -5.01, 21.34], [-11.03, -3.27, 19.81], [-12.32, -5.09, 19.04], [-7.38, -8.03, 18.42], [-7.55, -2.11, 28.83], [-8.94, -3.76, 28.21], [-9.64, -1.71, 27.43], [-8.94, -3.75, 25.91], [-9.64, -1.7, 25.13], [-7.52, -2.12, 24.35], [-9.62, -1.67, 22.83], [-7.49, -2.12, 22.03], [-8.93, -3.72, 21.27], [-7.53, -2.09, 19.78], [-9.03, -3.65, 18.84], [-9.65, -1.47, 18.42], [-4.04, -0.87, 28.83], [-5.44, -2.53, 28.21], [-6.13, -0.47, 27.43], [-5.44, -2.52, 25.91], [-6.13, -0.47, 25.13], [-4.01, -0.89, 24.35], [-6.08, -0.46, 22.83], [-3.98, -0.89, 21.97], [-5.4, -2.49, 21.23], [-3.95, -0.91, 19.69], [-5.39, -2.48, 18.69], [-6.33, -0.41, 18.37], [-4.74, -4.58, 28.83], [-6.14, -6.23, 28.21], [-6.83, -4.18, 27.43], [-6.14, -6.22, 25.91], [-6.83, -4.17, 25.13], [-4.72, -4.59, 24.35], [-6.83, -4.15, 22.85], [-4.74, -4.53, 22.04], [-6.12, -6.2, 21.28], [-4.8, -4.49, 19.79], [-6.23, -6.14, 18.88], [-6.92, -4.09, 18.35], [-6.85, 1.59, 28.83], [-8.24, -0.06, 28.21], [-3.32, -2.94, 27.43], [-8.24, -0.05, 25.91], [-3.33, -2.94, 25.13], [-6.82, 1.58, 24.35], [-3.29, -2.91, 22.83], [-6.75, 1.62, 22.05], [-8.2, -0.03, 21.46], [-6.74, 1.61, 19.8], [-8.26, -0.0, 19.26], [-3.18, -3.01, 18.35]], "largest_force_eV_per_A": 0.021}, "run_times": ["structure search with the learned potential PET-MAD and D3 (166 atoms): 230 s on 16 vCPUs (AMD EPYC).", "r²SCAN+rVV10 relaxation of a slab in our DFT code, 3 runs (70 to 166 atoms): 33 to 501 s each on 16 vCPUs (AMD EPYC).", "r²SCAN+rVV10 single point of a slab in our DFT code, 3 runs (70 to 166 atoms): 48 to 360 s each on 16 vCPUs (AMD EPYC)."]}